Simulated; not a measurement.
{"formula": "Sn3SbAs2", "space_group": "Fmm2", "property": "Bader charges", "method": {"name": "r²SCAN+rVV10, with Bader's analysis of the density", "program": "our DFT code", "known_error": "In our tests on over 100 crystals, our DFT code's and VASP's mean charges of an element differed by 0.01 e in the median, and by about 0.3 e at most, in perchlorates, where our DFT code's match a calculation with all the electrons."}, "notes": ["Sites are numbered by element in the order of the structure's list, and are given only where an element's atoms differ by 0.05 e or more.", "A Bader charge is not an oxidation state: in a salt it's usually smaller, and in an alloy it also counts how the atoms share the space.", "Our own script averages the atoms' charges, and gives any maximum of the density on a bond between two like atoms of a non-metal or metalloid to those atoms.", "Electrons between the atoms, as in an electride, count as an atom's unless the density has a maximum there.", "The values leave out spin–orbit coupling."], "values": {"mean_charges_e": {"Sn": 0.59, "Sb": -0.33, "As": -0.72}, "charges_of_unlike_sites_e": {"Sn1": 0.48, "Sn2": 0.64}, "mean_basin_volumes_Å3": {"Sn": 24.1, "Sb": 30.5, "As": 27.4}}, "structure": {"cell": {"a": 5.759, "b": 17.122, "c": 6.389}, "sites": [["Sn", "4a", 0, 0, 0], ["Sn", "8c", 0, 0.1726, 0.4673], ["Sb", "4a", 0, 0, 0.5514], ["As", "8c", 0, 0.1675, 0.0449]], "relaxed_in": "r²SCAN+rVV10", "starting_structure": "a calculated one from the Alexandria database"}, "ground_state": {"method": "r²SCAN+rVV10", "program": "our DFT code", "energy_above_hull_meV_per_atom": 22, "magnetic_order": "none"}, "run_times": {"this_property": ["Our DFT code, r²SCAN+rVV10 single point with Bader charges (6 atoms, 576 k-points): 28 s on 4 vCPUs (AMD EPYC)."]}}